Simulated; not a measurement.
{"material": "monolayer TiS₃ on Td-WTe₂", "family": "contacts to monolayer semiconductors", "design": {"channel": "TiS3", "contact": "Td-WTe2", "face": null}, "system": "monolayer TiS₃ on Td-WTe₂", "channel": "TiS₃", "contact": "Td-WTe₂", "contact_structure": "Td, of 1T′ sheets", "contact_face": "(001)", "method": "One unstrained sheet on a slab of the contact, relaxed in r²SCAN+rVV10 by our DFT code, with 0.1 eV of Gaussian smearing, from a structure that the learned potential PET-MAD had chosen and relaxed. The free sheet's HSE06 band edges, with spin–orbit shifts from r²SCAN in VASP, are placed by the electrostatic potential at the sheet's innermost atoms. The values are the cells' weighted mean.", "check_against_measurements": {"summary": "Against published spectra of 18 monolayers on clean conductors (such as those of Bruix et al.), hole barriers were 0.20 eV off (root mean square, and 0.64 at worst), and the change from one channel to another 0.13 eV off, while three monolayer transistors' electron barriers (Xing et al. and Liu et al.) were 0.16 to 0.63 eV under the calculated ones. The change from one contact to another is much less sure: in those spectra it was 0.23 eV off, no better than predicting no change (0.20), and in devices, mostly of thicker flakes that were calculated as one sheet, it was 0.34 eV off against 0.42, a gain that rests on one laboratory's series, with only 5 of 14 large calculated changes measured at half their size or more. One more measured contact gave no result, as its relaxation didn't settle. A later comparison, with one spectrum each of MoSSe, WSSe, PtTe₂, phosphorene, arsenene and PbI₂ (such as that of Sakano et al.), was worse: their hole barriers were 0.38 eV off (0.73 for phosphorene), and a change of channel 0.41 eV, against 0.73 for predicting none. Beyond those, only the dichalcogenides of Mo and W, PtSe₂, InSe and GaSe were compared. The other properties, the metallic compounds and most of the other contacts weren't.", "properties": {"electron barrier": {"bar": "missed, with an error of 0.23 eV in a change of contact in spectra, against 0.20 for predicting no change, though it met the bar in devices and, over all the spectra, for a change of channel", "least_change_taken_as_resolved": "0.45 eV"}, "hole barrier": {"bar": "missed, with an error of 0.23 eV in a change of contact in spectra, against 0.20 for predicting no change, though it met the bar in devices and, over all the spectra, for a change of channel", "least_change_taken_as_resolved": "0.45 eV"}}, "failed": {"a barrier's change between two contacts, against spectra": "an error in a change of 0.23 eV, against a bar of 0.40 and 0.20 for predicting no change, though it beat that against devices"}}, "limits": "This is an ideal, clean and static contact to an undoped sheet, unlike a metal that is evaporated straight onto one. The free sheet's edges are moved rigidly, which leaves out the contact's screening of the gap and the mixing of their states. Barriers read from transistors can be far lower. Only pure Fe, Co and Ni have spin, and no charge density wave is looked for, though a contact's free top layer can relax into one. The sheet can shift one thin slab's work function by up to about 0.3 eV.", "definitions": "The electron barrier is the sheet's conduction edge less the Fermi level, and the hole barrier the Fermi level less its valence edge. The spacing is between the two facing planes of atoms. The work of separation parts the two without letting either relax.", "free_sheet": {"structure": "ZrSe₃ type", "lattice_A": [3.401, 5.006], "ionisation_energy_eV": 5.817, "electron_affinity_eV": 4.702}, "values": {"electron_barrier_eV": 0.36, "hole_barrier_eV": 0.755, "work_function_of_slab_underside_eV": 4.749, "vacuum_level_change_on_adding_sheet_eV": 0.318, "rigid_work_of_separation_J_per_m2": 0.295, "spacing_between_outer_planes_A": 3.351}, "cells": [{"contact_thickness": "2 layers", "contact_strains": [0.0391, -0.0408], "area_A2": 153.23, "weight": 1, "values": {"electron_barrier_eV": 0.36, "hole_barrier_eV": 0.755, "work_function_of_slab_underside_eV": 4.749, "vacuum_level_change_on_adding_sheet_eV": 0.318, "rigid_work_of_separation_J_per_m2": 0.295, "spacing_between_outer_planes_A": 3.351}, "largest_force_eV_per_A": 0.008, "structure_from_learned_potential": {"cell_A": [[3.401, 5.006, 0.0], [-20.406, 15.018, 0.0], [0.0, 0.0, 34.715]], "symbols": ["Ti", "Ti", "S", "S", "S", "S", "S", "S", "Ti", "Ti", "S", "S", "S", "S", "S", "S", "Ti", "Ti", "S", "S", "S", "S", "S", "S", "Ti", "Ti", "S", "S", "S", "S", "S", "S", "Ti", "Ti", "S", "S", "S", "S", "S", "S", "Ti", "Ti", "S", "S", "S", "S", "S", "S", "Ti", "Ti", "S", "S", "S", "S", "S", "S", "Ti", "Ti", "S", "S", "S", "S", "S", "S", "Ti", "Ti", "S", "S", "S", "S", "S", "S", "Te", "Te", "Te", "Te", "Te", "Te", "Te", "Te", "Te", "Te", "Te", "Te", "Te", "Te", "W", "W", "W", "W", "W", "W", "W", "W", "W", "W", "W", "W", "W", "W", "Te", "Te", "Te", "Te", "Te", "Te", "Te", "Te", "Te", "Te", "Te", "Te", "Te", "Te", "Te", "Te", "Te", "Te", "Te", "Te", "Te", "Te", "Te", "Te", "Te", "Te", "Te", "Te", "W", "W", "W", "W", "W", "W", "W", "W", "W", "W", "W", "W", "W", "W", "Te", "Te", "Te", "Te", "Te", "Te", "Te", "Te", "Te", "Te", "Te", "Te", "Te", "Te"], "positions_A": [[-14.8, 19.795, 26.212], [-13.11, 22.298, 23.542], [-14.795, 21.286, 22.022], [-13.102, 20.807, 27.713], [-14.814, 23.321, 22.031], [-13.097, 23.782, 27.711], [-14.801, 22.3, 25.303], [-13.1, 19.798, 24.442], [-11.396, 14.791, 26.205], [-9.696, 17.304, 23.529], [-11.4, 16.271, 22.065], [-9.697, 15.804, 27.705], [-11.421, 18.307, 22.011], [-9.694, 18.776, 27.705], [-11.394, 17.297, 25.296], [-9.694, 14.793, 24.439], [-11.398, 19.796, 26.21], [-9.704, 22.307, 23.543], [-11.391, 21.297, 22.014], [-9.698, 20.808, 27.708], [-11.434, 23.333, 22.07], [-9.696, 23.78, 27.709], [-11.402, 22.296, 25.303], [-9.699, 19.799, 24.438], [-7.991, 14.791, 26.206], [-6.297, 17.29, 23.533], [-7.996, 16.278, 22.014], [-6.294, 15.806, 27.708], [-7.998, 18.314, 22.014], [-6.292, 18.777, 27.702], [-7.995, 17.295, 25.291], [-6.285, 14.794, 24.44], [-4.584, 9.79, 26.209], [-2.878, 12.305, 23.535], [-4.549, 11.268, 22.057], [-2.888, 10.803, 27.71], [-4.607, 13.304, 22.017], [-2.883, 13.776, 27.708], [-4.579, 12.295, 25.3], [-2.882, 9.793, 24.44], [-4.586, 14.795, 26.21], [-2.881, 17.294, 23.544], [-4.566, 16.296, 22.002], [-2.888, 15.809, 27.71], [-4.597, 18.331, 22.092], [-2.887, 18.779, 27.705], [-4.59, 17.291, 25.298], [-2.884, 14.798, 24.439], [-1.185, 9.789, 26.21], [0.514, 12.301, 23.535], [-1.17, 11.279, 22.03], [0.51, 10.802, 27.712], [-1.191, 13.314, 22.012], [0.517, 13.776, 27.708], [-1.181, 12.295, 25.298], [0.515, 9.792, 24.44], [2.208, 4.78, 26.214], [3.908, 7.286, 23.537], [2.216, 6.269, 22.034], [3.905, 5.791, 27.715], [2.205, 8.306, 22.033], [3.91, 8.768, 27.712], [2.213, 7.285, 25.303], [3.906, 4.781, 24.444], [2.213, 9.788, 26.211], [3.915, 12.294, 23.542], [2.22, 11.276, 22.033], [3.907, 10.8, 27.714], [2.22, 13.313, 22.041], [3.915, 13.775, 27.709], [2.214, 12.292, 25.301], [3.912, 9.789, 24.442], [0.163, -0.036, 18.655], [-2.853, 2.147, 18.654], [-5.746, 4.349, 18.697], [-8.705, 6.43, 18.477], [-11.517, 8.672, 18.548], [-14.451, 10.716, 18.425], [-17.293, 12.941, 18.625], [-17.058, 16.488, 18.096], [0.351, 3.57, 18.015], [-2.581, 5.775, 18.18], [-5.512, 7.884, 17.943], [-8.395, 10.092, 18.0], [-11.268, 12.201, 17.849], [-14.189, 14.383, 17.942], [-15.692, 18.478, 16.646], [1.77, 5.656, 16.733], [-1.301, 7.829, 16.7], [-3.999, 9.87, 16.628], [-7.142, 12.16, 16.531], [-9.804, 14.187, 16.506], [-12.943, 16.5, 16.559], [1.087, 1.273, 16.471], [-2.078, 3.58, 16.503], [-4.764, 5.599, 16.464], [-7.908, 7.879, 16.36], [-10.589, 9.934, 16.304], [-13.653, 12.144, 16.301], [-16.535, 14.312, 16.386], [2.344, 3.4, 15.132], [-0.605, 5.559, 15.174], [-3.501, 7.659, 15.017], [-6.402, 9.864, 15.072], [-9.331, 11.995, 14.852], [-12.237, 14.209, 15.03], [-15.197, 16.311, 14.949], [-18.338, 14.854, 14.408], [-0.795, 2.045, 14.602], [-3.764, 4.084, 14.45], [-6.604, 6.318, 14.514], [-9.573, 8.409, 14.3], [-12.445, 10.64, 14.372], [-15.426, 12.798, 14.368], [-16.596, 17.407, 11.174], [0.895, 4.535, 11.174], [-2.021, 6.68, 11.174], [-4.936, 8.826, 11.174], [-7.851, 10.971, 11.174], [-10.766, 13.117, 11.174], [-13.681, 15.262, 11.174], [0.632, 0.931, 10.57], [-2.283, 3.076, 10.57], [-5.198, 5.222, 10.57], [-8.113, 7.367, 10.57], [-11.028, 9.513, 10.57], [-13.944, 11.658, 10.57], [-16.859, 13.804, 10.57], [2.686, 3.954, 9.2], [-0.229, 6.1, 9.2], [-3.144, 8.245, 9.2], [-6.059, 10.39, 9.2], [-8.974, 12.536, 9.2], [-11.889, 14.681, 9.2], [-14.805, 16.827, 9.2], [-17.47, 16.121, 8.971], [0.021, 3.249, 8.971], [-2.894, 5.394, 8.971], [-5.81, 7.539, 8.971], [-8.725, 9.685, 8.971], [-11.64, 11.83, 8.971], [-14.555, 13.976, 8.971], [-18.817, 14.139, 7.593], [-1.326, 1.266, 7.593], [-4.241, 3.412, 7.593], [-7.156, 5.557, 7.593], [-10.072, 7.703, 7.593], [-12.987, 9.848, 7.593], [-15.902, 11.994, 7.593], [1.81, 2.664, 7.0], [-1.105, 4.81, 7.0], [-4.02, 6.955, 7.0], [-6.936, 9.1, 7.0], [-9.851, 11.246, 7.0], [-12.766, 13.391, 7.0], [-15.681, 15.537, 7.0]]}, "structure_after_dft": {"cell_A": [[3.401, 5.006, 0.0], [-20.406, 15.018, 0.0], [0.0, 0.0, 34.715]], "symbols": ["Ti", "Ti", "S", "S", "S", "S", "S", "S", "Ti", "Ti", "S", "S", "S", "S", "S", "S", "Ti", "Ti", "S", "S", "S", "S", "S", "S", "Ti", "Ti", "S", "S", "S", "S", "S", "S", "Ti", "Ti", "S", "S", "S", "S", "S", "S", "Ti", "Ti", "S", "S", "S", "S", "S", "S", "Ti", "Ti", "S", "S", "S", "S", "S", "S", "Ti", "Ti", "S", "S", "S", "S", "S", "S", "Ti", "Ti", "S", "S", "S", "S", "S", "S", "Te", "Te", "Te", "Te", "Te", "Te", "Te", "Te", "Te", "Te", "Te", "Te", "Te", "Te", "W", "W", "W", "W", "W", "W", "W", "W", "W", "W", "W", "W", "W", "W", "Te", "Te", "Te", "Te", "Te", "Te", "Te", "Te", "Te", "Te", "Te", "Te", "Te", "Te", "Te", "Te", "Te", "Te", "Te", "Te", "Te", "Te", "Te", "Te", "Te", "Te", "Te", "Te", "W", "W", "W", "W", "W", "W", "W", "W", "W", "W", "W", "W", "W", "W", "Te", "Te", "Te", "Te", "Te", "Te", "Te", "Te", "Te", "Te", "Te", "Te", "Te", "Te"], "positions_A": [[-14.798, 19.797, 26.071], [-13.108, 22.294, 23.41], [-14.803, 21.282, 21.895], [-13.097, 20.814, 27.573], [-14.8, 23.318, 21.894], [-13.095, 23.787, 27.573], [-14.8, 22.302, 25.179], [-13.096, 19.8, 24.3], [-11.394, 14.795, 26.061], [-9.693, 17.308, 23.393], [-11.413, 16.265, 21.971], [-9.692, 15.813, 27.56], [-11.407, 18.299, 21.864], [-9.689, 18.781, 27.567], [-11.39, 17.304, 25.172], [-9.693, 14.795, 24.293], [-11.395, 19.798, 26.072], [-9.704, 22.312, 23.416], [-11.393, 21.298, 21.883], [-9.69, 20.816, 27.566], [-11.422, 23.334, 21.949], [-9.695, 23.785, 27.57], [-11.402, 22.297, 25.181], [-9.7, 19.8, 24.294], [-7.99, 14.796, 26.06], [-6.291, 17.286, 23.394], [-8.007, 16.278, 21.875], [-6.294, 15.815, 27.568], [-7.975, 18.314, 21.867], [-6.289, 18.784, 27.56], [-7.992, 17.299, 25.161], [-6.28, 14.796, 24.295], [-4.584, 9.794, 26.07], [-2.873, 12.306, 23.409], [-4.558, 11.261, 21.962], [-2.885, 10.81, 27.571], [-4.591, 13.296, 21.88], [-2.883, 13.782, 27.574], [-4.578, 12.301, 25.182], [-2.881, 9.792, 24.301], [-4.586, 14.798, 26.074], [-2.877, 17.292, 23.418], [-4.573, 16.303, 21.852], [-2.884, 15.818, 27.571], [-4.575, 18.336, 21.983], [-2.891, 18.786, 27.566], [-4.592, 17.29, 25.174], [-2.886, 14.798, 24.3], [-1.184, 9.791, 26.072], [0.517, 12.296, 23.403], [-1.184, 11.278, 21.897], [0.514, 10.807, 27.575], [-1.175, 13.314, 21.883], [0.516, 13.781, 27.572], [-1.179, 12.296, 25.177], [0.516, 9.792, 24.3], [2.209, 4.783, 26.074], [3.911, 7.284, 23.405], [2.2, 6.266, 21.914], [3.911, 5.798, 27.573], [2.215, 8.303, 21.904], [3.911, 8.772, 27.576], [2.215, 7.286, 25.181], [3.906, 4.781, 24.302], [2.214, 9.79, 26.072], [3.916, 12.29, 23.414], [2.212, 11.277, 21.897], [3.912, 10.808, 27.573], [2.236, 13.314, 21.921], [3.915, 13.778, 27.572], [2.212, 12.292, 25.179], [3.912, 9.787, 24.3], [0.126, 0.039, 18.618], [-2.834, 2.2, 18.633], [-5.784, 4.361, 18.606], [-8.703, 6.506, 18.527], [-11.581, 8.648, 18.478], [-14.455, 10.774, 18.483], [-17.346, 12.914, 18.537], [-17.106, 16.529, 17.985], [0.36, 3.659, 18.039], [-2.585, 5.815, 18.033], [-5.514, 7.966, 17.976], [-8.415, 10.112, 17.906], [-11.302, 12.252, 17.88], [-14.193, 14.389, 17.912], [-15.778, 18.576, 16.627], [1.71, 5.696, 16.683], [-1.224, 7.844, 16.675], [-4.142, 9.984, 16.612], [-7.055, 12.131, 16.538], [-9.956, 14.279, 16.513], [-12.861, 16.426, 16.549], [0.976, 1.388, 16.425], [-1.951, 3.532, 16.449], [-4.875, 5.675, 16.414], [-7.789, 7.82, 16.341], [-10.696, 9.97, 16.288], [-13.602, 12.118, 16.293], [-16.512, 14.265, 16.35], [2.306, 3.43, 15.086], [-0.599, 5.561, 15.113], [-3.508, 7.693, 15.075], [-6.42, 9.838, 15.006], [-9.342, 11.998, 14.954], [-12.265, 14.158, 14.96], [-15.186, 16.313, 15.017], [-18.338, 14.915, 14.428], [-0.836, 2.023, 14.481], [-3.736, 4.15, 14.474], [-6.64, 6.287, 14.416], [-9.557, 8.445, 14.349], [-12.487, 10.611, 14.324], [-15.416, 12.772, 14.358], [-16.596, 17.407, 11.423], [0.895, 4.535, 11.423], [-2.021, 6.68, 11.423], [-4.936, 8.826, 11.423], [-7.851, 10.971, 11.423], [-10.766, 13.117, 11.423], [-13.681, 15.262, 11.423], [0.632, 0.931, 10.801], [-2.283, 3.076, 10.801], [-5.198, 5.222, 10.801], [-8.113, 7.367, 10.801], [-11.028, 9.513, 10.801], [-13.944, 11.658, 10.801], [-16.859, 13.804, 10.801], [2.686, 3.954, 9.463], [-0.229, 6.1, 9.463], [-3.144, 8.245, 9.463], [-6.059, 10.39, 9.463], [-8.974, 12.536, 9.463], [-11.889, 14.681, 9.463], [-14.805, 16.827, 9.463], [-17.47, 16.121, 9.223], [0.021, 3.249, 9.223], [-2.894, 5.394, 9.223], [-5.81, 7.539, 9.223], [-8.725, 9.685, 9.223], [-11.64, 11.83, 9.223], [-14.555, 13.976, 9.223], [-18.817, 14.139, 7.867], [-1.326, 1.266, 7.867], [-4.241, 3.412, 7.867], [-7.156, 5.557, 7.867], [-10.072, 7.703, 7.867], [-12.987, 9.848, 7.867], [-15.902, 11.994, 7.867], [1.81, 2.664, 7.267], [-1.105, 4.81, 7.267], [-4.02, 6.955, 7.267], [-6.936, 9.1, 7.267], [-9.851, 11.246, 7.267], [-12.766, 13.391, 7.267], [-15.681, 15.537, 7.267]]}}], "notes_on_the_results": {"notes": ["the contact's top layer has distorted, by up to 0.09 Å, as in a charge density wave that fits this cell or by the sheet's pull, while the slab's bottom was held flat, so the barriers and the step in the vacuum level include any change that this makes in the contact", "in the slab's own method the sheet's conduction edge lies at −0.01 eV from the Fermi level, so with 0.1 eV of smearing electrons enter that band and hold the Fermi level there; the electron barrier uses HSE06's edge with its spin–orbit shift, which lies at +0.37 eV from that one"]}, "run_times": ["starting structure from the learned potential PET-MAD (156 atoms): 175 s on 16 vCPUs (AMD EPYC).", "r²SCAN+rVV10 relaxation in our DFT code, 2 runs (156 atoms): 1,844 to 5,750 s each on 60 vCPUs (AMD EPYC, Intel Xeon).", "r²SCAN+rVV10 single point in our DFT code (156 atoms): 217 s on 60 vCPUs (AMD EPYC).", "r²SCAN+rVV10 single points on the whole and its two parts in our DFT code (156 atoms): 422 s on 60 vCPUs (Intel Xeon)."]}